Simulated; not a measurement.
{"formula": "MgSiP2", "space_group": "Pna2_1", "property": "surface energy and band edges", "of": {"face": "(1 1 0)", "terminations": ["half a plane of Mg, with P at 0.20 Å beneath it as cut", "half a plane of Mg, with MgP at 0.87 Å beneath it as cut"]}, "method": {"name": "r²SCAN on a slab", "program": "dft"}, "notes": ["The cut leaves half of one plane on each side, and a face that ends in a whole plane can have very different values.", "The cut breaks 7.6 Mg–P (2.53 to 2.56 Å) and 3.0 Si–P (2.25 to 2.26 Å) bonds per nm², for the two new faces together.", "The slab's two sides differ, so its energy and stress are their means, and any pair of numbers is in the order of the terminations.", "The slab is bare and stoichiometric. A learned potential (PET-OMat) chose its cut.", "The remaining notes are on the crystal's structure and ground state.", "The gap in r²SCAN is typically 20 to 30% too narrow, by our tests."], "caution": "Some of these results are doubtful; see the notes after them.", "values": {"mean_surface_energy_J_per_m2": null, "ionisation_energy_eV": null, "electron_affinity_eV": null}, "structure": {"cell": {"a": 6.574, "b": 8.04, "c": 6.349}, "sites": [["Mg", "4a", 0.0881, 0.1205, 0], ["Si", "4a", 0.0694, 0.626, 0.0038], ["P", "4a", 0.0524, 0.6072, 0.3593], ["P", "4a", 0.1029, 0.1458, 0.3997]], "relaxed_in": "r²SCAN", "starting_structure": "a calculated one from the Alexandria database", "slab": {"atoms": 128, "thickness_A": 20.4, "surface_cell": {"a": 6.35, "b": 20.77, "gamma": 90.0}}}, "ground_state": {"method": "r²SCAN", "program": "dft", "energy_above_hull_meV_per_atom": 0, "magnetic_order": "none"}, "notes_on_the_results": {"notes": ["As cut, the slab has an electric field inside, from a polar cut or from charge that passes between its sides, and it wasn't relaxed. Another termination of this face needn't have one. Such a field tilts a slab's levels, and makes its energy depend on its thickness. So its figures are unreliable, and none is given as a value."], "on_the_method": {"known_error": "None applies, since it gives no value."}}, "run_times": {"this_property": ["The learned potential PET-OMat, first guess at the structure, which DFT may not use (16 atoms): 13 s on 4 vCPUs (AMD EPYC).", "The learned potential PET-OMat, screening and relaxations of candidate slabs, 3 runs (at most 128 atoms): from 1.7 min (1 face) to 11 min (14 faces) on 16 vCPUs (AMD EPYC), summing to 15 min.", "r²SCAN relaxation in a fixed cell, 8 runs (cell with vacuum): from 16 s (32 atoms, 9 k-points, 6 steps) to 42 s (64 atoms, 12 k-points, 6 steps) on 16 vCPUs (AMD EPYC), summing to 3.1 min.", "r²SCAN single point, 15 runs: from 12 s (48 atoms, 6 k-points, cell with vacuum) to 5.5 min (128 atoms, 27 k-points, cell with vacuum) on 16 vCPUs (AMD EPYC), summing to 13 min.", "r²SCAN single point, 8 runs: from 10 s (32 atoms, 4 k-points, cell with vacuum) to 23 s (32 atoms, 20 k-points) on 4 vCPUs (AMD EPYC), summing to 1.9 min.", "r²SCAN single point with band energies, 4 runs (cell with vacuum): from 44 s (48 atoms, 16 k-points, bands at 16 k-points) to 62 s (64 atoms, 15 k-points, bands at 14 k-points) on 16 vCPUs, summing to 3.3 min.", "r²SCAN single point with band energies, 2 runs (16 atoms, bands at 1 k-point): 12 s (36 k-points) and 12 s (24 k-points) on 4 vCPUs (AMD EPYC).", "HSE06 single point with band energies (16 atoms, 36 k-points, bands at 6 k-points): 26 s on 16 vCPUs (AMD EPYC).", "HSE06 single point, 4 runs (cell with vacuum): from 19 s (32 atoms, 4 k-points) to 92 s (48 atoms, 6 k-points) on 16 vCPUs (AMD EPYC), summing to 2.7 min.", "Together these used 10 vCPU-hours.", "These runs were for 6 cuts of its faces together."]}}